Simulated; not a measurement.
{"formula": "Hf2RhPt", "space_group": "Cmcm", "property": "electric field gradients and quadrupole couplings", "method": {"name": "r²SCAN", "program": "dft", "known_error": "These runs use's own PAW data, which differ from the ground state's."}, "notes": ["The gradients are for atoms at rest. Vzz is the tensor's principal value of largest size. A coupling is the size of eQVzz/h, for the isotope's tabulated quadrupole moment Q (Stone, IAEA, INDC(NDS)-0833, 2021). A site's number counts its element's sites in the structure's order.", "Spin–orbit coupling is left out, which can move the gradients at and beside Hf and Pt. In our tests it moved some heavy elements' by next to nothing, and Bi's in Bi₂Se₃ by over half.", "We haven't compared a gradient at Pt with measurement, so the known error doesn't cover it."], "caution": "Some of these results are doubtful; see the notes after them.", "values": {"sites": {"Hf1": {"Vzz_1e21_V_per_m2": 9.67, "asymmetry": 0.6, "isotope": "177Hf", "quadrupole_coupling_size_MHz": 788, "highest_NQR_line_MHz": 162}, "Hf2": {"Vzz_1e21_V_per_m2": -4.63, "asymmetry": 0.76, "isotope": "177Hf", "quadrupole_coupling_size_MHz": 377, "highest_NQR_line_MHz": 75.9}, "Rh": {"Vzz_1e21_V_per_m2": -6.3, "asymmetry": 0.65}, "Pt": {"Vzz_1e21_V_per_m2": 17.5, "asymmetry": 0.28, "Vzz_axis": "along a"}}}, "structure": {"cell": {"a": 3.497, "b": 19.564, "c": 4.245}, "sites": [["Hf", "4c", 0, 0.0596, 0.25], ["Hf", "4c", 0, 0.806, 0.25], ["Rh", "4c", 0, 0.4433, 0.25], ["Pt", "4c", 0, 0.6671, 0.25]], "relaxed_in": "r²SCAN", "starting_structure": "a calculated one from the Open Quantum Materials Database"}, "ground_state": {"method": "r²SCAN", "program": "dft", "energy_above_hull_meV_per_atom": 23, "magnetic_order": "none"}, "notes_on_the_results": {"notes": ["By Löwdin's projections in the DFT code, Pt's d orbitals hold 8.83 electrons, and dxy + dx²−y² − (dxz + dyz)/2 − dz² is −0.06, with z along the axis of Vzz. These counts move charge from anions to cations, so they compare only between sites with like neighbours, and to about 0.03 electron. A positive imbalance makes Vzz more positive, but uneven p orbitals, which aren't counted, often outweigh it.", "The gradient at Pt is what is left of large parts that cancel.", "At Hf1, Hf2 and Rh, a coarser mesh of k-points may change the gradient by up to a quarter, or by 0.04 × 10²¹ V/m² where it is small."]}, "run_times": {"this_property": ["r²SCAN single point with electric field gradients (8 atoms, 2,750 k-points): 61 s on 16 vCPUs (Intel Xeon).", "r²SCAN single point with electric field gradients on a coarser k-mesh as a check (8 atoms, 1,404 k-points): 3.3 min on 4 vCPUs (Intel Xeon).", "r²SCAN single point (8 atoms, 640 k-points): 74 s on 4 vCPUs (Intel Xeon).", "Together these used 34 vCPU-minutes."]}}